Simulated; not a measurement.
{"step": "Zr–O + H₂O → Zr–OH + H–O", "site": "one of the stack's own Zr–O bonds", "place": "2.1 Å into the amorphous ZrO₂ from interface 1, amorphous ZrO₂ under amorphous SiO₂", "stack": "amorphous ZrO₂ on amorphous SiO₂", "series": ["the reactions of one bond (at Zr6–O191, one of the stack's own Zr–O bonds) in a stack of amorphous ZrO₂ on amorphous SiO₂, by the reagent"], "model": "The clean cell has 225 atoms and is 11.0 × 11.0 Å in the plane. It repeats 12 Å of amorphous ZrO₂ and 12 Å of amorphous SiO₂, with no vacuum. The periodic stack has 12 Å of amorphous ZrO₂ and 12 Å of amorphous SiO₂, with two abrupt interfaces and no hydrogen. Both glasses were melted and quenched together, with walls to keep their cations from mixing, on the learned potential NEP89, and then annealed on the learned potential PET-MAD, while a restraint kept the layers from polarising along the normal. This one was chosen from 12 that r²SCAN relaxed, by their energies, gaps, built-in fields and odd coordinations. It was made with Hf, of which Zr then replaced all. r²SCAN aged it by keeping whichever of 483 local disturbances lowered it, and relaxed its atoms and its period at a fixed area. It is one model of many possible local structures.", "method": "Plane-wave PAW DFT in our DFT code, with waves that fade out about a cutoff of 510 eV and end at 561, the one k-point (¼, ¼, ¼) and 0.01 eV of Gaussian smearing. A model of springs sketched routes for this step, with its possible partners and the sides from which they meet. PET-MAD and another learned potential followed those, and proposed 4 routes. The meta-GGA r²SCAN took a single point at each one's top, and relaxed the ends of each, with all atoms free in a fixed lattice. It ran a climbing-image nudged elastic band of five inner images on 1 of them. That path dipped under an end, so it was run again from the dip. The screened hybrid HSE06 then relaxed that route's ends and band again. The values in the double range-separated hybrid HISS are single points on HSE06's structures. The values in r²SCAN+rVV10 and the GGA RPBE are single points on r²SCAN's structures. The periodic images of each stage's fitted dipole are removed by this study's own model of layered dielectrics. Every functional's start, top and end were solved with a search for lower electronic states. This is one step at one site of one model, and another mechanism can be lower. The energies have no vibrations, tunnelling or temperature.", "known_errors": "Against 10 measured activation energies of H₂'s reaction with dangling bonds and of the H's loss, with zero-point terms, HSE06 was 0.35 eV off on average (16% of their size). That missed our marks, but beat predicting no change between like cases. The others' mean misses were: HISS 0.36 eV (17%), r²SCAN 0.39 eV (18%). At the Si and Ge of a channel, its barriers counted from H₂ in the gas were on average 0.33 eV too low (21%), and its energies to free an H atom 0.48 eV too high (18%). Some of the measured barriers count from H₂ dissolved in the oxide, which could move that first error by 0.1 eV (6%) either way. Those are all in Si, SiGe, SiC or SiO₂, and no other material's, passivant's or step's energy was checked. In 162 cases drawn at random, a wider search from another seed found a top over 0.1 eV lower in r²SCAN for 11, by up to 1.05 eV (65% of its barrier). In 124 cases, VASP's r²SCAN barrier on the same structures differed by 0.01 eV on average (0.9%).", "notes": ["In HSE06 and r²SCAN the step between the relaxed ends differs from its name, as O44–Si136 also forms.", "In HSE06 and r²SCAN the program warned that an end may lie above its minimum, which would make the barrier from it too low.", "In HSE06 and r²SCAN an atom over 5 Å away moves by over 0.4 Å between the ends, so the energies may include a change in the stack itself.", "In HSE06 the path passes a well of at least 0.28 eV, so it is more than one step, and only one of its tops was climbed.", "In HSE06 the path dips at least 0.28 eV under its end on that side of the top, so the barrier from that dip is higher.", "In r²SCAN the path passes a well of at least 0.27 eV, so it is more than one step, and only one of its tops was climbed.", "In r²SCAN the path dips at least 0.27 eV under its end on that side of the top, so the barrier from that dip is higher.", "The two paths differ in whether Zr11–O65, Zr28–O89, Zr19–O226, Zr39–O105, Zr3–O226, Zr6–O180 and Zr36–O179 change, so some of the functionals' spread may come from that."], "conventions": "The reaction energy is the end's less the start's. Each is this route's own local minimum, with the reactants or the products side by side, and their lowest form can lie well under it. Atoms keep their numbers in the clean stack, but for added ones and the site's own H, which follow those, and z runs across the layers. Each near atom is given in one periodic image, so a bond may cross the cell's edge. An IAO charge is an atom's charge in our DFT code's intrinsic atomic orbitals.", "bonds_in_HSE06": {"broken": ["Zr1–O226", "Zr6–O80", "Zr6–O191", "Zr9–O204", "Zr10–O210", "Zr11–O65", "Zr17–O78", "Zr20–O222", "Zr24–O195", "Zr28–O89", "Zr34–O180", "Zr35–O43", "O226–H228"], "formed": ["Zr6–O226", "Zr8–O71", "Zr9–O100", "Zr19–O76", "Zr20–O80", "Zr24–O226", "Zr35–O120", "Zr39–O105", "Zr40–O207", "Zr40–O209", "O44–Si136", "O191–H228"]}, "barrier_eV": {"HSE06": 1.93, "HISS": 2.1, "r²SCAN": 1.75, "r²SCAN+rVV10": 1.78, "RPBE": 1.5}, "reverse_barrier_eV": {"HSE06": 0.52, "HISS": 0.55, "r²SCAN": 0.49, "r²SCAN+rVV10": 0.5, "RPBE": 0.48}, "reaction_energy_eV": {"HSE06": 1.41, "HISS": 1.55, "r²SCAN": 1.26, "r²SCAN+rVV10": 1.27, "RPBE": 1.02}, "eV over the neutral site alone and H₂O in the gas": {"start": {"HSE06": -0.32, "HISS": -0.4, "r²SCAN": -0.59, "r²SCAN+rVV10": -0.85, "RPBE": 0.26}, "top": {"HSE06": 1.61, "HISS": 1.7, "r²SCAN": 1.16, "r²SCAN+rVV10": 0.93, "RPBE": 1.76}, "end": {"HSE06": 1.09, "HISS": 1.15, "r²SCAN": 0.67, "r²SCAN+rVV10": 0.43, "RPBE": 1.28}}, "agreement_of_the_functionals": {"spread_of_the_barrier": "0.60 eV, or 31% of HSE06's barrier", "all_give_the_reaction_energy_one_sign": true}, "paths": {"HSE06": {"distance_along_it_angstrom": [0.0, 3.15, 6.4, 10.64, 14.05, 17.6, 20.5], "uncorrected_energy_eV": [0.0, 0.36, 1.55, 1.44, 1.94, 1.13, 1.41], "lengths_angstrom": {"Zr1–O226": [2.39, 2.34, 3.29, 3.68, 4.07, 4.7, 4.32], "Zr6–O80": [2.12, 2.13, 2.56, 3.82, 3.88, 3.61, 3.67], "Zr6–O191": [2.39, 2.42, 2.38, 3.6, 4.1, 4.54, 4.41], "Zr6–O226": [4.65, 3.96, 2.22, 2.2, 2.18, 2.21, 2.14], "Zr8–O71": [2.97, 3.18, 3.24, 3.0, 2.35, 2.39, 2.32], "Zr9–O100": [3.17, 3.13, 3.17, 3.12, 2.88, 2.74, 2.8], "Zr9–O204": [2.51, 2.55, 2.51, 2.71, 2.89, 2.99, 2.97], "Zr10–O210": [2.29, 2.49, 3.57, 3.4, 3.51, 3.66, 3.3], "Zr11–O65": [2.33, 2.26, 2.32, 2.38, 2.91, 2.85, 3.0], "Zr17–O78": [2.72, 2.69, 2.5, 3.04, 3.22, 3.21, 3.13], "Zr19–O76": [3.41, 3.51, 3.47, 3.3, 2.5, 2.44, 2.45], "Zr20–O80": [3.26, 3.23, 2.51, 2.14, 2.02, 2.08, 2.04], "Zr20–O222": [2.15, 2.16, 2.25, 3.75, 3.82, 3.51, 3.61], "Zr24–O195": [2.29, 2.23, 2.19, 3.31, 2.98, 2.18, 3.04], "Zr24–O226": [4.68, 4.08, 3.36, 3.44, 2.54, 2.19, 2.31], "Zr28–O89": [2.62, 2.6, 2.61, 2.65, 2.96, 2.55, 3.03], "Zr34–O180": [2.26, 2.23, 2.37, 3.23, 3.16, 3.34, 3.22], "Zr35–O43": [2.59, 2.6, 2.73, 3.11, 3.21, 3.34, 3.23], "Zr35–O120": [3.0, 3.1, 2.95, 2.3, 2.34, 2.19, 2.32], "Zr39–O105": [2.98, 2.95, 2.95, 2.87, 2.6, 2.87, 2.5], "Zr40–O207": [3.02, 2.43, 2.17, 2.05, 2.29, 2.31, 2.3], "Zr40–O209": [3.42, 3.55, 3.34, 2.34, 2.33, 2.42, 2.37], "O44–Si136": [3.33, 2.83, 2.05, 1.99, 1.91, 1.83, 1.89], "O191–H228": [2.61, 2.54, 2.31, 1.29, 0.99, 0.97, 0.96], "O226–H228": [0.97, 0.97, 0.96, 1.09, 2.49, 3.39, 3.51]}}, "r²SCAN": {"distance_along_it_angstrom": [0.0, 3.13, 6.42, 10.39, 13.44, 16.93, 20.14], "uncorrected_energy_eV": [0.0, 0.34, 1.5, 1.39, 1.75, 0.99, 1.26], "lengths_angstrom": {"Zr1–O226": [2.41, 2.34, 3.29, 3.61, 4.01, 4.68, 4.07], "Zr3–O226": [4.79, 4.18, 3.25, 2.59, 2.47, 3.29, 2.65], "Zr6–O80": [2.13, 2.13, 2.71, 3.81, 3.88, 3.58, 3.79], "Zr6–O180": [3.3, 3.33, 3.17, 2.57, 2.51, 3.21, 2.49], "Zr6–O191": [2.39, 2.42, 2.37, 3.59, 4.07, 4.54, 4.29], "Zr6–O226": [4.63, 3.95, 2.23, 2.25, 2.21, 2.2, 2.21], "Zr8–O71": [2.85, 3.03, 3.16, 2.87, 2.37, 2.37, 2.34], "Zr9–O100": [3.12, 3.06, 3.08, 3.04, 2.84, 2.77, 2.81], "Zr9–O204": [2.51, 2.56, 2.58, 2.71, 2.82, 2.9, 2.84], "Zr10–O210": [2.32, 2.51, 3.58, 3.44, 3.54, 3.69, 3.36], "Zr17–O78": [2.66, 2.66, 2.5, 3.06, 3.16, 3.07, 3.17], "Zr19–O76": [3.36, 3.48, 3.41, 3.24, 2.54, 2.46, 2.51], "Zr19–O226": [2.82, 3.19, 4.14, 4.74, 5.37, 5.53, 5.34], "Zr20–O80": [3.2, 3.19, 2.36, 2.14, 2.02, 2.09, 2.01], "Zr20–O222": [2.17, 2.19, 2.36, 3.74, 3.89, 3.5, 3.8], "Zr24–O195": [2.32, 2.25, 2.21, 3.28, 3.04, 2.21, 3.16], "Zr24–O226": [4.69, 4.09, 3.36, 3.45, 2.58, 2.21, 2.4], "Zr34–O180": [2.25, 2.24, 2.37, 3.19, 3.2, 3.33, 3.28], "Zr35–O43": [2.69, 2.63, 2.84, 3.16, 3.22, 3.32, 3.22], "Zr35–O120": [2.9, 3.05, 2.79, 2.25, 2.31, 2.21, 2.29], "Zr36–O179": [3.43, 3.38, 3.22, 2.47, 2.56, 2.21, 2.81], "Zr40–O207": [2.93, 2.39, 2.16, 2.08, 2.31, 2.3, 2.32], "Zr40–O209": [3.34, 3.44, 3.13, 2.35, 2.32, 2.4, 2.33], "O44–Si136": [3.28, 2.74, 1.99, 2.02, 1.92, 1.82, 1.9], "O191–H228": [2.56, 2.54, 2.29, 1.37, 0.99, 0.98, 0.97], "O226–H228": [0.97, 0.97, 0.97, 1.06, 2.48, 3.32, 3.69]}}}, "hydrogen's_vibrations_in_r²SCAN": {"moving_atoms_with_all_others_held": ["H228"], "harmonic_modes_per_cm": {"start": [561, 1126, 3594], "top": [920, 1189, 3046], "end": [504, 1005, 3606]}, "note": "The top's unstable mode needs atoms that are held here, so it isn't among these, and the top's zero-point term keeps a mode too many.", "zero_point_energy_to_add_eV": {"barrier": {"H": -0.008, "D": -0.006}, "reverse_barrier": {"H": 0.003, "D": 0.002}, "reaction_energy": {"H": -0.01, "D": -0.007}}}, "rates": {"about": "Estimates as (kT/h) exp(−barrier/kT), with any zero-point term above, and with no entropy or tunnelling. They are for atoms that already lie as at that end, so the supply of a reactant isn't in them. A barrier under 0.15 eV has none, nor has a path with no top between its ends, or an end that is held or that lies over a dip. The isotope ratio is from the harmonic partition functions of the modes above. An error of 0.1 eV is a factor of 18 at 125 °C, and of 6 at 400 °C.", "forward at 125 °C": {"log10_per_second": {"HSE06": -11.4, "HISS": -13.6, "r²SCAN": -9.1, "r²SCAN+rVV10": -9.5, "RPBE": -6.0}, "spread_in_decades": 7.6, "rate_over_that_with_D_for_every_moving_H": 1.1}, "forward at 400 °C": {"log10_per_second": {"HSE06": -1.2, "HISS": -2.5, "r²SCAN": 0.1, "r²SCAN+rVV10": -0.1, "RPBE": 2.0}, "spread_in_decades": 4.5, "rate_over_that_with_D_for_every_moving_H": 1.1}}, "electrons_in_HSE06": {"gap of amorphous ZrO₂, eV": 5.06, "start": {"iao_charges": {"O226": -0.7, "H227": 0.41, "H228": 0.41, "Zr6": 1.62, "O191": -0.91}}, "top": {"iao_charges": {"O226": -0.84, "H227": 0.39, "H228": 0.38, "Zr6": 1.62, "O191": -0.79}}, "end": {"iao_charges": {"O226": -0.83, "H227": 0.4, "H228": 0.42, "Zr6": 1.62, "O191": -0.78}}}, "ends_in_HSE06": {"start": [{"atom": "O226", "bonds_angstrom": {"H228": 0.965, "H227": 0.984, "Zr1": 2.385}, "bond_angles_degrees": [106.6, 111.7, 116.1]}, {"atom": "H227", "bonds_angstrom": {"O226": 0.984}}, {"atom": "H228", "bonds_angstrom": {"O226": 0.965}}, {"atom": "Zr6", "bonds_angstrom": {"O107": 2.071, "O77": 2.111, "O80": 2.12, "O98": 2.134, "O171": 2.139, "O119": 2.23, "O191": 2.39}}, {"atom": "O191", "bonds_angstrom": {"Si153": 1.614, "Zr24": 2.15, "Zr6": 2.39}, "bond_angles_degrees": [96.9, 116.5, 135.2]}], "end": [{"atom": "O226", "bonds_angstrom": {"H227": 0.963, "Zr6": 2.139, "Zr24": 2.314}, "bond_angles_degrees": [109.2, 113.3, 137.0]}, {"atom": "H227", "bonds_angstrom": {"O226": 0.963}}, {"atom": "H228", "bonds_angstrom": {"O191": 0.963}}, {"atom": "Zr6", "bonds_angstrom": {"O107": 2.018, "O119": 2.09, "O77": 2.096, "O226": 2.139, "O171": 2.159, "O98": 2.159}}, {"atom": "O191", "bonds_angstrom": {"H228": 0.963, "Si153": 1.671, "Zr24": 2.221}, "bond_angles_degrees": [102.8, 110.5, 131.9]}]}, "near_atoms_in_HSE06_angstrom": {"start": {"H228": [-1.75, -1.25, -1.04], "O191": [0.79, -0.84, -1.44], "O162": [-0.6, 1.54, -0.39], "Si153": [1.17, -2.14, -0.56], "H227": [-2.88, -0.53, -0.23], "Si154": [-1.16, 0.94, 1.03], "Zr24": [1.26, 1.26, -1.35], "O164": [-0.11, -2.8, 0.2], "O206": [-0.78, -0.6, 1.2], "O226": [-2.71, -1.17, -0.96], "O197": [-0.47, 1.75, 2.23], "O180": [2.13, -3.07, -1.48], "O58": [2.14, -1.72, 0.7], "O72": [2.45, 1.14, 0.2], "O210": [-3.82, 1.11, -1.84], "O222": [1.08, 3.22, -1.76], "O44": [-2.74, 1.07, 0.76], "O80": [0.4, 0.89, -3.22], "Zr6": [0.95, -1.07, -3.81], "O161": [4.31, -0.56, -0.54], "O79": [-2.02, 0.02, -3.9], "Si126": [4.01, 0.75, 0.35], "O98": [0.21, -2.94, -3.11], "O207": [-2.25, 3.77, 0.62], "O43": [-2.56, -2.49, -3.22], "O77": [2.95, -0.99, -3.15], "O195": [3.04, 1.76, -2.71], "O192": [4.44, 0.46, 1.88], "Zr1": [-3.89, -0.57, -2.94], "O209": [-2.58, -4.1, -0.15], "Zr40": [-0.24, 4.74, -1.42], "Si136": [-2.93, 4.13, 2.05], "O107": [1.82, 0.13, -5.26], "Zr19": [-3.54, -3.73, -1.84], "Zr20": [2.26, 3.55, -3.52], "O171": [-0.28, -1.79, -5.41], "O76": [-4.58, -3.68, 1.41], "O47": [-4.94, -2.15, -2.12], "O78": [-2.9, 2.61, -4.64], "Zr10": [5.24, 2.3, -2.15], "Zr34": [1.95, -4.01, -3.53], "Zr35": [-2.2, -1.27, -5.48], "O119": [2.07, -2.63, -4.95], "O120": [-0.61, 1.19, -6.14], "O100": [-4.13, -4.84, -3.51], "O71": [-5.15, -4.72, -1.0], "Zr8": [4.87, -5.38, -3.73], "Zr9": [-4.18, -4.1, -6.59], "Zr17": [-4.99, 3.24, -6.25], "Zr11": [3.54, -5.18, -7.06], "O105": [-1.52, 3.04, -9.4], "O89": [-2.9, 1.02, -9.9], "Zr39": [0.97, 4.67, -9.15], "O204": [5.3, -4.75, -8.48], "O65": [2.93, 5.1, -9.2], "Zr28": [-3.29, -1.03, -11.51]}, "top, those over 0.1 Å from the start": {"H228": [0.0, 0.0, 0.0], "O191": [0.97, -0.14, 0.1], "O162": [-0.94, 1.31, -0.14], "Si153": [1.24, -1.76, 0.01], "H227": [-0.65, -0.39, -2.14], "Si154": [-1.48, 1.04, 1.38], "Zr24": [1.11, 1.77, -0.91], "O164": [-0.24, -2.3, 0.37], "O206": [-1.84, -0.53, 1.5], "O226": [0.15, 0.03, -2.49], "O197": [-0.33, 1.44, 2.41], "O180": [1.92, -2.19, -1.36], "O58": [2.26, -1.94, 1.24], "O72": [3.04, 1.69, -0.2], "O210": [-3.1, 0.47, -1.57], "O222": [0.56, 3.48, -0.34], "O44": [-2.84, 1.92, 1.37], "O80": [0.81, 2.37, -2.78], "Zr6": [1.2, -1.35, -3.81], "Si126": [4.32, 0.79, 0.27], "O98": [0.23, -3.14, -3.08], "O207": [-2.16, 3.93, 0.33], "O43": [-2.54, -2.51, -2.9], "O77": [3.23, -1.03, -3.33], "O195": [3.23, 1.79, -3.01], "Zr1": [-3.83, -0.67, -2.98], "O209": [-2.11, -4.43, -0.29], "Zr40": [-0.54, 4.97, -0.92], "Si136": [-2.91, 3.76, 1.86], "O107": [1.65, 0.23, -4.99], "Zr19": [-3.52, -3.87, -1.83], "Zr20": [2.22, 3.41, -3.78], "O171": [-0.24, -1.92, -5.34], "O76": [-4.33, -3.83, 0.54], "O78": [-2.56, 2.63, -4.62], "Zr10": [5.0, 2.37, -2.13], "Zr34": [1.74, -4.4, -3.6], "Zr35": [-1.98, -0.95, -5.65], "O119": [2.1, -2.82, -4.95], "O120": [-0.74, 0.97, -6.14], "O100": [-4.14, -4.75, -3.62], "O71": [-5.36, -5.0, -1.41], "Zr8": [4.86, -5.34, -3.6], "Zr9": [-4.13, -4.07, -6.42], "Zr17": [-5.21, 3.29, -6.34], "Zr11": [3.52, -5.12, -6.96], "O105": [-1.45, 3.19, -9.49], "O89": [-2.9, 1.19, -9.83], "Zr39": [0.77, 4.53, -9.28], "O204": [5.1, -4.79, -8.58], "O65": [2.7, 4.95, -9.59], "Zr28": [-3.37, -1.17, -11.57]}, "end, those over 0.1 Å from the start": {"H228": [1.75, 0.12, 1.1], "O191": [1.11, -0.14, 0.44], "O162": [-0.95, 1.3, -0.21], "Si153": [1.24, -1.78, 0.12], "H227": [-0.49, -0.51, -1.84], "Si154": [-1.47, 1.01, 1.31], "Zr24": [1.02, 1.63, -0.9], "O164": [-0.28, -2.26, 0.35], "O206": [-1.92, -0.52, 1.47], "O226": [0.39, -0.23, -2.12], "O197": [-0.34, 1.41, 2.38], "O180": [1.98, -2.27, -1.19], "O58": [2.21, -2.06, 1.38], "O72": [2.81, 1.64, 0.07], "O210": [-3.22, 0.6, -1.6], "O222": [0.55, 3.45, -0.46], "O44": [-2.79, 1.95, 1.32], "O80": [0.77, 2.21, -2.84], "Zr6": [1.13, -1.31, -3.81], "O161": [4.17, -0.54, -0.56], "O79": [-1.72, 0.04, -3.86], "Si126": [4.22, 0.86, 0.24], "O98": [0.24, -3.13, -3.06], "O207": [-2.09, 3.98, 0.33], "O43": [-2.54, -2.46, -2.88], "O77": [3.14, -1.02, -3.3], "O195": [3.26, 1.81, -2.94], "O192": [4.56, 0.41, 1.78], "Zr1": [-3.83, -0.66, -2.94], "O209": [-2.1, -4.41, -0.31], "Zr40": [-0.47, 4.99, -0.95], "Si136": [-2.89, 3.76, 1.85], "O107": [1.61, 0.24, -5.01], "Zr19": [-3.51, -3.85, -1.83], "Zr20": [2.18, 3.42, -3.69], "O171": [-0.25, -1.93, -5.35], "O76": [-4.31, -3.82, 0.49], "O78": [-2.65, 2.67, -4.66], "Zr10": [5.13, 2.44, -2.31], "Zr34": [1.75, -4.37, -3.62], "Zr35": [-1.94, -0.88, -5.63], "O119": [2.09, -2.79, -4.94], "O120": [-0.75, 1.03, -6.16], "O100": [-4.15, -4.72, -3.66], "O71": [-5.37, -4.96, -1.45], "Zr8": [4.84, -5.31, -3.6], "Zr9": [-4.09, -4.08, -6.38], "Zr17": [-5.22, 3.3, -6.32], "Zr11": [3.53, -5.11, -6.94], "O105": [-1.41, 3.22, -9.52], "O89": [-2.89, 1.23, -9.82], "Zr39": [0.73, 4.5, -9.34], "O204": [5.08, -4.8, -8.6], "O65": [2.67, 4.91, -9.65], "Zr28": [-3.37, -1.19, -11.58]}}, "other_routes_in_r²SCAN": ["Its end relaxed to the start's bonds, or most of the way.", "Its end relaxed to the start's bonds, or most of the way.", "Its end relaxed to the start's bonds, or most of the way."], "run_times": ["r²SCAN relaxation in our DFT code (225 atoms): 62 s on 16 vCPUs (AMD EPYC).", "r²SCAN single point with a search for lower states in our DFT code (225 atoms): 164 s on 16 vCPUs (AMD EPYC).", "sketches of the reaction's routes from a model of springs: 6 s on 2 vCPUs (AMD EPYC).", "searches for saddles and their ends with a learned potential, and not DFT (228 atoms): 130 s on one shared H100.", "r²SCAN single point in our DFT code, 4 runs (228 atoms): 44 to 112 s each on 16 vCPUs (AMD EPYC, Intel Xeon).", "r²SCAN relaxation of a reaction's end in our DFT code, 7 runs (228 atoms): 130 to 443 s each on 16 vCPUs (AMD EPYC, Intel Xeon).", "search of the reaction's routes with the learned potential PET-MAD (228 atoms): 1,284 s on 16 vCPUs (AMD EPYC).", "r²SCAN relaxation of a reaction's end in our DFT code, 3 runs (228 atoms): 11 to 34 s each on one H100.", "r²SCAN elastic band in our DFT code, 2 runs (228 atoms): 118 to 121 s each on one H100.", "r²SCAN single point with a search for lower states in our DFT code, 3 runs (228 atoms): 13 to 20 s each on one H100.", "HSE06 relaxation in our DFT code (225 atoms): 460 s on 16 vCPUs (AMD EPYC).", "HSE06 single point with a search for lower states in our DFT code (225 atoms): 636 s on 32 vCPUs (AMD EPYC).", "HSE06 relaxation of a reaction's end in our DFT code, 2 runs (228 atoms): 22 to 23 s each on one H100.", "HSE06 elastic band in our DFT code (228 atoms): 235 s on one H100.", "HSE06 single point with a search for lower states in our DFT code, 3 runs (228 atoms): 41 to 53 s each on one H100.", "HISS single point with a search for lower states in our DFT code, 3 runs (228 atoms): 57 to 60 s each on one H100.", "HISS single point with a search for lower states in our DFT code (225 atoms): 663 s on 32 vCPUs (AMD EPYC).", "RPBE single point with a search for lower states in our DFT code, 3 runs (228 atoms): 10 to 20 s each on one H100.", "RPBE single point with a search for lower states in our DFT code (225 atoms): 156 s on 16 vCPUs (Intel Xeon).", "r²SCAN+rVV10 single point with a search for lower states in our DFT code, 3 runs (228 atoms): 12 s each on one H100.", "r²SCAN+rVV10 single point with a search for lower states in our DFT code (225 atoms): 294 s on 16 vCPUs (Intel Xeon).", "r²SCAN displacements of hydrogen in our DFT code, 3 runs (228 atoms): 143 to 598 s each on 16 vCPUs (AMD EPYC, Intel Xeon)."]}